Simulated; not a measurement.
{"formula": "LaRhTe", "space_group": "P3m1", "property": "electric field gradients and quadrupole couplings", "method": {"name": "r²SCAN", "program": "dft", "known_error": "In our tests on 74 crystals, 83 quadrupole couplings of various elements lay typically 10% from the measured ones, and within 25% four times in five, though small ones can be far off."}, "notes": ["The gradients are for atoms at rest. Vzz is the tensor's principal value of largest size. A coupling is the size of eQVzz/h, for the isotope's tabulated quadrupole moment Q (Stone, IAEA, INDC(NDS)-0833, 2021).", "Spin–orbit coupling is left out, which can move the gradients at and beside Te. In our tests it moved some heavy elements' by next to nothing, and Bi's in Bi₂Se₃ by over half."], "caution": "Some of these results are doubtful; see the notes after them.", "structure": {"cell": {"a": 4.531, "c": 4.154}, "sites": [["La", "1a", 0, 0, 0], ["Rh", "1b", "1/3", "2/3", 0.446], ["Te", "1c", "2/3", "1/3", 0.5054]], "relaxed_in": "r²SCAN", "starting_structure": "a calculated one from the Alexandria database"}, "values": {"sites": {"La": {"Vzz_1e21_V_per_m2": -0.83, "asymmetry": 0.0, "Vzz_axis": "along c", "isotope": "139La", "quadrupole_coupling_size_MHz": 4.12, "highest_NQR_line_MHz": 0.883}, "Rh": {"Vzz_1e21_V_per_m2": 14.0, "asymmetry": 0.0}, "Te": {"Vzz_1e21_V_per_m2": -16.6, "asymmetry": 0.0}}}, "ground_state": {"method": "r²SCAN", "program": "dft", "energy_above_hull_meV_per_atom": 18, "magnetic_order": "none"}, "notes_on_the_results": {"notes": ["At Rh and Te, a coarser mesh of k-points may change the gradient by up to a quarter, or by 0.04 × 10²¹ V/m² where it is small."]}, "run_times": {"this_property": ["r²SCAN single point with electric field gradients (3 atoms, 16,875 k-points): 25 s on 16 vCPUs (AMD EPYC).", "r²SCAN single point with electric field gradients (3 atoms, 6,480 k-points): 43 s on 4 vCPUs (AMD EPYC).", "Together these used 9.5 vCPU-minutes."]}}